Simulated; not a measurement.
{"formula": "Sc3GeS2", "space_group": "Immm", "property": "surface energy and work function", "of": {"face": "(0 1 1)", "terminations": ["S, with Sc at 0.80 Å and S at 1.61 Å beneath it as cut", "Sc, with Ge at 0.80 Å beneath it as cut"]}, "method": {"name": "r²SCAN on a slab", "program": "dft", "known_error": "In our r²SCAN tests, work functions were 0.2 eV too low on average and up to 0.7 (37 faces of 16 crystals), and five elements' mean surface energies within 21% of measurement; compounds' are untested."}, "notes": ["The surface stress is rough: in our test on one face of a metal, it went from 0.8 to 1.9 N/m with the mesh and the thickness.", "The cut breaks 17.0 Sc–S (2.66 Å) and 4.3 Sc–Ge (2.66 Å) bonds per nm², for the two new faces together.", "The slab's two sides differ, so its energy and stress are their means, and any pair of numbers is in the order of the terminations.", "The slab is bare and stoichiometric. A learned potential (PET-OMat) chose its cut and starting positions, from which r²SCAN relaxed it, with its middle held. A reconstruction may have been missed, and no other thickness was tried."], "values": {"mean_surface_energy_J_per_m2": 1.22, "work_function_eV": [4.31, 3.14], "mean_tensile_surface_stress_averaged_over_directions_N_per_m": 0.8, "outer_atoms_move_out_from_slab_middle_A": [{"S": -0.06}, {"Sc": -0.25}]}, "structure": {"cell": {"a": 3.76, "b": 5.318, "c": 11.309}, "sites": [["Sc", "2a", 0, 0, 0], ["Sc", "4i", 0, 0, 0.3337], ["Ge", "2d", 0.5, 0, 0.5], ["S", "4j", 0.5, 0, 0.1669]], "relaxed_in": "r²SCAN", "starting_structure": "a calculated one, made by putting other elements into a structure from the Materials Project or the Crystallography Open Database and relaxing it with the learned potential PET-OMat", "slab": {"atoms": 18, "thickness_A": 14.4, "surface_cell": {"a": 3.76, "b": 6.53, "gamma": 73.3}}}, "ground_state": {"method": "r²SCAN", "program": "dft", "energy_above_hull_meV_per_atom": 0, "magnetic_order": "none"}, "notes_on_the_results": {"notes": ["Another cut of this face gives 1.26 J/m²."]}, "run_times": {"this_property": ["The learned potential PET-OMat, first guess at the structure, which DFT may not use (6 atoms): 7 s on 4 vCPUs (Intel Xeon).", "The learned potential PET-OMat, screening and relaxations of candidate slabs, 3 runs (at most 112 atoms): from 24 s (1 face) to 2.8 min (14 faces) on 16 vCPUs (AMD EPYC), summing to 3.7 min.", "r²SCAN relaxation in a fixed cell, 4 runs (cell with vacuum): from 20 s (18 atoms, 70 k-points, 4 steps) to 70 s (36 atoms, 30 k-points, 5 steps) on 16 vCPUs, summing to 2.9 min.", "r²SCAN single point, 2 runs: 84 s (6 atoms, 3,025 k-points) and 3.2 min (30 atoms, 121 k-points, cell with vacuum) on 4 vCPUs (Intel Xeon).", "r²SCAN single point, 6 runs: from 23 s (18 atoms, 165 k-points, cell with vacuum) to 40 s (12 atoms, 1,008 k-points) on 16 vCPUs, summing to 3.3 min.", "Together these used 3.0 vCPU-hours.", "These runs were for 4 cuts of its faces together."]}}